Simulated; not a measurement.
{"formula": "FeSO4", "space_group": "Cmcm", "property": "effective masses", "method": {"name": "r²SCAN+U without spin–orbit coupling or phonons, as the bare bands' conductivity masses, averaged over each edge's carriers at 300 K", "program": "The DFT code and BoltzTraP2 26.3.1"}, "notes": ["A carrier's mass is the harmonic mean over directions.", "The distance to the next band is the least at one k-point, among the states within 0.1 eV of the edge.", "The masses are averaged over magnetic domains.", "The moments are held in their order, which a real crystal may have lost at 300 K. Another order, even of nearly the same energy, can halve or double a heavy mass.", "Values are capped at 50 mₑ. A heavier mass is only rough, and the interpolation's noise can make it far too light.", "These masses can depend strongly on the U, and with the same U two codes differed by a quarter in one of our tests. Real carriers in such a crystal may hop as small polarons, which are left out.", "The remaining notes are on the crystal's structure and ground state.", "A crystal with this formula and space group has been made, but this one began from another, predicted structure, and needn't have the same arrangement of atoms.", "In our tests on oxides, the gap in r²SCAN with a U missed measured ones by 0.5 eV on average, and was about as often too wide as too narrow.", "r²SCAN+U can choose the wrong magnetic order, or give one to a crystal that really has none."], "caution": "Some of these results are doubtful; see the notes after them.", "structure": {"cell": {"a": 6.551, "b": 6.965, "c": 6.265}, "sites": [["Fe", "4c", 0, 0.1041, 0.25], ["S", "4c", 0, 0.6811, 0.25], ["O", "8f", 0, 0.1847, 0.5639], ["O", "8g", 0.1816, 0.5594, 0.25]], "relaxed_in": "r²SCAN+U (U = 2.5 eV on Fe)", "starting_structure": "a calculated one from the Alexandria database"}, "values": {"electron_mass_mₑ": 11, "electron_masses_by_direction_mₑ": {"along b": 7.7, "along c": 12, "along a": 19}, "electron_density_of_states_mass_mₑ": 10, "effective_density_of_conduction_states_at_300_K_per_cm3": 8.2e+20, "distance_to_the_next_conduction_band_of_its_spin_eV": 0.05, "hole_mass_mₑ": "over 50", "hole_masses_by_direction_mₑ": {"along b": "over 50", "along c": "over 50", "along a": "over 50"}, "hole_density_of_states_mass_mₑ": 26, "effective_density_of_valence_states_at_300_K_per_cm3": 3.3e+21, "distance_to_the_next_valence_band_of_its_spin_eV": 0.03}, "ground_state": {"method": "r²SCAN+U", "program": "dft", "energy_above_hull_meV_per_atom": 45, "magnetic_order": "antiferromagnetic"}, "notes_on_the_results": {"notes": ["Holes: 56 mₑ along b, 60 along c and 82 along a, with a harmonic mean of 64. Their density-of-states mass, with all bands and valleys, is 26.1 mₑ. At the edge's own wavevector, the next band of its spin lies 0.15 eV lower. Among the states within 0.1 eV of the edge, that vertical distance falls to about 0.03 eV.", "The magnetic cell is twice as large as the crystal's primitive cell. That folds the bands, so the next band can be the same one, brought from another wavevector.", "The remaining notes are on the crystal's structure and ground state.", "The crystal lies 45 meV per atom above another structure of this formula, one from the Materials Project in space group Cmcm too but with its atoms arranged differently."], "on_the_method": {"known_error": "We have no test on magnets or on bands as narrow as its electrons' and holes', whose masses depend strongly on the functional and the U, and whose real carriers often hop as small polarons."}}, "run_times": {"this_property": ["r²SCAN+U single point with band energies, 5 runs (24 atoms, 128 k-points, spin-polarised): from 22 s (bands at 2 k-points) to 2.5 min (bands at 320 k-points) on 16 vCPUs (Intel Xeon), summing to 6.0 min.", "BoltzTraP2, band interpolation and Boltzmann transport (24 atoms, 16 bands, 290 irreducible k-points): 5 s on 4 vCPUs (AMD EPYC).", "Together these used 96 vCPU-minutes."]}}